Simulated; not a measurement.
{"formula": "Hf2ON2", "space_group": "P1", "property": "effective masses", "method": {"name": "r²SCAN without spin–orbit coupling or phonons, as the bare bands' conductivity masses, averaged over each edge's carriers at 300 K", "program": "The DFT code and BoltzTraP2 26.3.1", "known_error": "In our tests against HSE06 with spin–orbit coupling, r²SCAN's mean masses were 8% off for the electrons of 12 semiconductors and 13% off for the holes of nine, which were mostly too light."}, "notes": ["A carrier's mass is the harmonic mean over directions.", "The distance to the next band is the least at one k-point, among the states within 0.1 eV of the edge.", "Coordinates of k are in the reciprocal axes of the conventional cell.", "The remaining notes are on the crystal's structure and ground state.", "The gap in r²SCAN is typically 20 to 30% too narrow, by our tests."], "values": {"electron_mass_mₑ": 0.68, "electron_masses_by_direction_mₑ": {"at 12° from the normal to the bc plane": 0.59, "at 12° from [01−1]": 0.66, "along [011]": 0.83}, "electron_density_of_states_mass_mₑ": 0.68, "effective_density_of_conduction_states_at_300_K_per_cm3": 1.4e+19, "conduction_bottom_at": "Γ", "distance_to_the_next_conduction_band_eV": 0.59, "hole_mass_mₑ": 2.4, "hole_masses_by_direction_mₑ": {"at 12° from [110]": 1.4, "at 17° from the normal to the ab plane": 2.6, "at 13° from [1−1−1]": 5.0}, "hole_density_of_states_mass_mₑ": 3.8, "effective_density_of_valence_states_at_300_K_per_cm3": 1.8e+20, "valence_top_at": "near k = (−0.41, 0.4, 0.31)", "distance_to_the_next_valence_band_eV": 0.06}, "structure": {"cell": {"a": 8.685, "b": 8.699, "c": 8.708, "alpha": 109.26, "beta": 109.55, "gamma": 109.38}, "sites": [["Hf", "1a", 0, 0, 0], ["Hf", "1a", 0.0005, 0.4914, 0.5006], ["Hf", "1a", 0.033, 0.7425, 0.2722], ["Hf", "1a", 0.2121, 0.4555, 0.2378], ["Hf", "1a", 0.2409, 0.28, 0.5173], ["Hf", "1a", 0.2476, 0.7727, 0.0282], ["Hf", "1a", 0.2792, 0.0222, 0.7332], ["Hf", "1a", 0.4701, 0.24, 0.215], ["Hf", "1a", 0.4953, 0.4992, 0.9863], ["Hf", "1a", 0.5015, 0.9807, 0.4815], ["Hf", "1a", 0.5288, 0.7482, 0.7749], ["Hf", "1a", 0.7139, 0.9552, 0.2392], ["Hf", "1a", 0.7484, 0.1984, 0.9531], ["Hf", "1a", 0.7577, 0.71, 0.4509], ["Hf", "1a", 0.7918, 0.5296, 0.7413], ["Hf", "1a", 0.9724, 0.239, 0.7038], ["O", "1a", 0.2279, 0.9829, 0.9405], ["O", "1a", 0.2582, 0.0243, 0.4735], ["O", "1a", 0.458, 0.4986, 0.2178], ["O", "1a", 0.5393, 0.4817, 0.7556], ["O", "1a", 0.5496, 0.2674, 0.0106], ["O", "1a", 0.7172, 0.267, 0.7254], ["O", "1a", 0.757, 0.7613, 0.7171], ["O", "1a", 0.948, 0.4577, 0.2131], ["N", "1a", 0.0064, 0.2331, 0.9562], ["N", "1a", 0.0364, 0.7678, 0.5366], ["N", "1a", 0.041, 0.5215, 0.761], ["N", "1a", 0.2316, 0.2512, 0.7604], ["N", "1a", 0.2412, 0.2148, 0.2609], ["N", "1a", 0.2726, 0.5365, 0.5215], ["N", "1a", 0.2728, 0.7173, 0.2535], ["N", "1a", 0.4487, 0.7128, 0.9706], ["N", "1a", 0.4888, 0.9537, 0.7193], ["N", "1a", 0.5077, 0.0345, 0.2602], ["N", "1a", 0.7235, 0.4512, 0.4568], ["N", "1a", 0.738, 0.9563, 0.5068], ["N", "1a", 0.7666, 0.7216, 0.213], ["N", "1a", 0.7727, 0.004, 0.0336], ["N", "1a", 0.9649, 0.2179, 0.4389], ["N", "1a", 0.9876, 0.7561, 0.0223]], "relaxed_in": "r²SCAN", "starting_structure": "a calculated one from the Materials Project"}, "ground_state": {"method": "r²SCAN", "program": "dft", "energy_above_hull_meV_per_atom": 2, "magnetic_order": "none"}, "run_times": {"this_property": ["r²SCAN single point with band energies, 6 runs (40 atoms, 3×3×3 k-mesh): from 26 s (bands at 1 k-point) to 4.8 min (bands at 320 k-points) on 16 vCPUs (AMD EPYC), summing to 17 min.", "BoltzTraP2, band interpolation and Boltzmann transport (40 atoms, 6 bands, 575 irreducible k-points): 7 s on 4 vCPUs (AMD EPYC).", "Together these used 4.6 vCPU-hours."]}}